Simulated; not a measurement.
{"film": "amorphous SiOCN with 11% H", "guest": "Os", "charge": "0", "method": "Plane-wave PAW DFT in our DFT code, at Γ, in fixed periodic cells with one added atom of the guest. Many starts were proposed by a learned potential, and r²SCAN found every structure here, with a cutoff of 330 eV, coarse grids and a held total spin. Energies are single points at those structures, with a free spin and the program's search for lower electronic states, in r²SCAN, r²SCAN+rVV10 and PBEsol at 570 eV, and in HSE06 and DD-PBE0 at 510 eV. (The cutoffs are smooth, and the program's warnings quote their upper ends, 10% higher.) Another method may prefer another site, spin or path than r²SCAN's. DD-PBE0 is PBE0 with 1/ε∞ of exact exchange, here 0.36. A full shell with a wide gap was tested for a magnetic state only in r²SCAN. There is no spin–orbit coupling, and no thermal or zero-point term. A cell's highest filled and lowest empty Kohn–Sham levels are given where they lie at the guest, shifted for its images, which can put them outside the gap.", "cells": "The film is modelled by 5 periodic cells, with no surface, which were chosen from 12 for a low energy and a wide gap. Each was built from chosen groups, with no dangling bond, by Wooten, Winer and Weaire's bond switching on our own rough springs, at a chosen 2.25 g/cm³, so its chemistry is assumed, and a deposited film has more defects. The learned potential PET-MAD-S 1.6 then relaxed each, with or without a brief anneal, and kept whichever of 40 or more local disturbances lowered it, and r²SCAN+rVV10 relaxed it to zero stress. This record uses 3 of them.", "check_against_measurements": "This film and charge haven't been checked. In the method's main check, which it missed, singly charged ions' barriers in SiO₂ and As₂Se₃ were about a quarter too low. Six looser comparisons were from 56% too low to 31% too high, and four disputed or doubtful measurements were missed by factors of 2 to 9.", "known_errors": "Cells' barriers scatter by a median 21% of their mean. A missed chain leaves a barrier too high, and a missed site too low. Searched twice as hard from another seed, 11 barriers under 2.8 eV moved by a mean of 7% (37% at worst). Higher ones are usually too high: 11 moved by a mean of 12% (39% at worst), mostly downwards. The RPA, at r²SCAN's structures, differed from 113 full shells' barriers by a mean of 4%, and VASP's r²SCAN from 14 barriers by 1%. In cells four times as large, 9 barriers at charge +1 moved by a mean of 1.4%, and 3 other saddles weren't found again. Real films have rarer and deeper traps, and other defects, than a few small cells do.", "film_alone": {"atoms_in_a_cell": {"Si": 40, "O": 40, "N": 18, "C": 10, "H": 14}, "density_g_per_cm3": 2.35, "r²SCAN_permittivity_at_Γ_as_a_median_of_three_cells": {"static": 4.79, "optical": 2.75}, "gap_at_Γ_eV": {"r²SCAN": 4.75, "r²SCAN+rVV10": 4.66, "PBEsol": 4.15, "HSE06": 5.63, "DD-PBE0": 7.36}}, "definitions": "A cell's barrier is the highest top on the lowest chain of hops found that takes the guest from its lowest site to a site at least 10 Å away, and counts from the lowest site. The search, in r²SCAN, pulled the guest from the low sites in many directions, ran elastic bands between some of them, converged the saddles that mattered, and relaxed to both sides of each. The other methods were run only at the first site and r²SCAN's one or two highest tops, so they can miss their own highest. It's that atom's own barrier, with no field and no other defect. The charge is the whole cell's, and the barrier has no correction for its images. The film's strain energy is that of its atoms as they stand, with the guest taken away, over the untouched film. Its lasting change compares the last site with the first, each emptied and relaxed. Two of the film's atoms count as bonded up to 0.33 Å over their covalent radii's sum, unless both are Si, Ge, B or P and they share two or more N, O or C neighbours. A bond is listed as broken or made only if their distance also changes by over 0.5 Å, and a metal's contacts with metals, Si or Ge aren't listed.", "this_charge's_mean_energy_over_the_stablest_at_mid-gap_eV": {"r²SCAN": 0.0, "HSE06": 0.0}, "mean_barrier_eV": {"r²SCAN": 4.32, "r²SCAN+rVV10": 4.32, "PBEsol": 4.06, "HSE06": 4.27, "DD-PBE0": 4.34}, "methods_spread_percent_of_r²SCAN's": 6, "methods_agree_on_the_cells'_order": true, "rates": {"about": "log₁₀ of the rate a second of such a move, from each method's mean barrier, with an assumed prefactor of 10¹³ a second, no field, and the film and the charge unchanged. An error of 0.2 eV is 1.5 powers of ten at 400 °C.", "100 °C": {"r²SCAN": -45.3, "r²SCAN+rVV10": -45.3, "PBEsol": -41.8, "HSE06": -44.7, "DD-PBE0": -45.6, "r²SCAN's_slowest_and_fastest_cells": [-57.1, -32.8]}, "400 °C": {"r²SCAN": -19.3, "r²SCAN+rVV10": -19.3, "PBEsol": -17.4, "HSE06": -19.0, "DD-PBE0": -19.5, "r²SCAN's_slowest_and_fastest_cells": [-25.8, -12.4]}}, "by_cell": {"cell 1": {"search": "9 paths that a learned potential proposed, 653 pulls (199 of them drawing together atoms of the film that had lost a bond) and 41 bands met 354 sites and 74 converged saddles, in 32,305 force calls, of which the last 2,263 gained little or nothing.", "barrier_eV": {"r²SCAN": 3.39, "r²SCAN+rVV10": 3.38, "PBEsol": 2.93, "HSE06": 3.2, "DD-PBE0": 3.16}, "r²SCAN": {"lowest_site": {"film's_bonds_changed": {"broken": {"Si–C": 2}}, "neighbours_Å": "C 1.84, Si 2.27, Si 2.31, N 2.46", "guest's_Bader_charge_e": -0.82, "cell's_moment_μB": 0, "highest_filled_level": {"over_the_film's_valence_edge_eV": 1.29, "share_on_the_guest": 0.66}, "lowest_empty_level": {"over_the_film's_valence_edge_eV": 3.42, "share_on_the_guest": 0.39}, "film's_strain_energy_eV": 7.48, "atoms_within_3.6_Å_of_the_guest_xyz": "C 1.43 0.00 -1.16; Si -0.43 -2.23 0.13; Si 1.31 -0.39 1.86; N -2.10 0.59 1.14; H 2.26 0.72 -1.10; H 1.50 -0.64 -2.06; O -1.39 2.30 -0.60; Si -0.94 0.99 2.48; N -0.07 -0.40 2.99; O 0.09 2.24 2.21; C -1.72 -2.28 1.59; O 2.28 0.79 2.38; Si -2.67 2.11 0.41; O -0.87 -3.08 -1.25; Si -2.99 -0.87 1.62; O 2.28 -1.66 2.23"}, "highest_top": {"distance_from_the_lowest_site_Å": 4.7, "film's_bonds_changed_since_then": {"broken": {"Si–O": 1}, "made": {"Si–C": 2}}, "neighbours_Å": "O 2.02, C 2.10, Si 2.15, N 2.23, Si 2.61", "guest's_Bader_charge_e": -0.24, "cell's_moment_μB": 0.0, "guest's_Hirshfeld_moment_μB": 0.13, "highest_filled_level": {"over_the_film's_valence_edge_eV": 1.77, "share_on_the_guest": 0.49}, "lowest_empty_level": {"over_the_film's_valence_edge_eV": 2.99, "share_on_the_guest": 0.51}, "film's_strain_energy_eV": 5.16, "atoms_within_3.6_Å_of_the_guest_xyz": "O -0.66 0.21 1.90; C 1.80 -0.15 -1.08; Si 1.54 -1.41 0.51; N -1.70 -1.43 0.11; Si -1.25 -1.29 1.86; Si 0.44 -0.29 -2.55; Si -0.69 -2.43 -0.98; H 2.34 0.80 -1.15; H 2.44 -0.94 -1.50; O -0.41 -1.73 -2.45; H -2.32 1.59 1.51; O 2.28 -1.22 1.92; C 0.91 -3.11 0.02; O -0.26 1.10 -3.07"}, "hops": [{"top_eV": 2.15, "neighbours_at_the_top_Å": "C 2.02, Si 2.26, O 2.37, Si 2.45, O 2.58", "next_site_eV": 1.11, "neighbours_there_Å": "H 1.58, C 1.82, Si 2.24", "guest_moves_Å": 1.5, "film's_largest_move_Å": 2.0, "lesser_sites_passed": 2}, {"top_eV": 2.0, "top_is": "the highest point of a pull or a band, as no saddle converged", "neighbours_at_the_top_Å": "C 2.07, Si 2.22, O 2.27", "next_site_eV": 0.95, "neighbours_there_Å": "H 1.60, C 1.83, O 2.31, Si 2.33, Si 2.44, C 2.71", "guest_moves_Å": 1.8, "film's_largest_move_Å": 3.4, "lesser_sites_passed": 1}, {"top_eV": 2.75, "neighbours_at_the_top_Å": "H 1.58, H 1.69, C 1.84, O 2.14, Si 2.50", "next_site_eV": 1.72, "neighbours_there_Å": "H 1.57, H 1.60, C 1.84, O 2.24", "guest_moves_Å": 1.0, "film's_largest_move_Å": 3.5, "lesser_sites_passed": 2}, {"top_eV": 3.39, "neighbours_at_the_top_Å": "O 2.02, C 2.10, Si 2.15, N 2.23, Si 2.61", "next_site_eV": 0.99, "neighbours_there_Å": "C 1.81, Si 2.29, Si 2.30", "guest_moves_Å": 3.5, "film's_largest_move_Å": 2.9, "lesser_sites_passed": 8}, {"top_eV": 2.99, "neighbours_at_the_top_Å": "C 1.78, Si 2.30, Si 2.30", "next_site_eV": 0.47, "neighbours_there_Å": "C 1.83, Si 2.27, Si 2.29, O 2.41", "guest_moves_Å": 1.6, "film's_largest_move_Å": 2.6}, {"top_eV": 3.15, "neighbours_at_the_top_Å": "N 1.85, Si 2.34, Si 2.35", "next_site_eV": 2.16, "neighbours_there_Å": "N 1.89, O 2.15, Si 2.23, O 2.58", "guest_moves_Å": 3.8, "film's_largest_move_Å": 2.5, "lesser_sites_passed": 4}], "film's_bonds_changed_at_the_end": {"broken": {"Si–N": 1}, "made": {"Si–C": 2}}, "lasting_change_in_the_film_eV": 0.0}}, "cell 2": {"search": "6 paths that a learned potential proposed, 613 pulls (228 of them drawing together atoms of the film that had lost a bond) and 26 bands met 334 sites and 46 converged saddles, in 28,382 force calls, of which the last 7,473 gained little or nothing.", "barrier_eV": {"r²SCAN": 4.39, "r²SCAN+rVV10": 4.4, "PBEsol": 4.38, "HSE06": 4.5, "DD-PBE0": 4.72}, "r²SCAN": {"lowest_site": {"film's_bonds_changed": {"broken": {"Si–C": 2}}, "neighbours_Å": "C 1.97, C 2.16, Si 2.23, Si 2.31, Si 2.35, N 2.41, O 2.50", "guest's_Bader_charge_e": -0.75, "cell's_moment_μB": 0, "highest_filled_level": {"over_the_film's_valence_edge_eV": 0.8, "share_on_the_guest": 0.41}, "lowest_empty_level": {"over_the_film's_valence_edge_eV": 2.69, "share_on_the_guest": 0.38}, "film's_strain_energy_eV": 4.4, "atoms_within_3.6_Å_of_the_guest_xyz": "C -0.30 1.81 0.71; C -1.08 -1.83 -0.38; Si -0.06 0.61 2.15; Si -0.67 1.84 -1.23; Si 2.16 0.94 -0.09; N -1.04 0.31 -2.15; O 1.51 -1.71 -1.03; Si -2.16 -0.85 -1.48; Si 0.43 -2.84 -0.58; N 3.08 -0.01 1.10; N -3.26 0.01 -0.40; C 2.66 0.64 -1.92; O 1.32 0.66 3.03; Si -1.95 -2.66 0.97; Si 2.39 -0.51 2.61; C 0.64 2.90 -2.03; Si 2.84 -1.17 -1.87"}, "highest_top": {"distance_from_the_lowest_site_Å": 1.9, "film's_bonds_changed_since_then": {"made": {"Si–C": 1}}, "neighbours_Å": "O 1.99, C 2.01, Si 2.26, Si 2.34", "guest's_Bader_charge_e": -0.72, "cell's_moment_μB": 0, "highest_filled_level": {"over_the_film's_valence_edge_eV": 1.33, "share_on_the_guest": 0.54}, "lowest_empty_level": {"over_the_film's_valence_edge_eV": 2.67, "share_on_the_guest": 0.52}, "film's_strain_energy_eV": 4.9, "atoms_within_3.6_Å_of_the_guest_xyz": "O -0.82 -1.57 0.91; C -0.82 -0.70 -1.69; Si 0.23 2.09 0.81; Si 1.25 -1.76 0.89; Si -1.87 -1.52 -0.39; Si 0.84 -1.57 -1.82; O 2.42 -0.75 1.46; O 1.55 -2.43 -0.56; H -2.07 1.56 1.63; O 1.55 1.93 1.79; C -1.20 2.10 2.00; Si 2.73 0.88 1.34; O -3.10 -0.68 0.29; Si -1.76 0.52 -2.64; C 0.55 3.09 -0.73; O 1.90 -0.62 -2.54; H -0.82 1.63 2.91; N -2.89 1.32 -1.53"}, "hops": [{"top_eV": 4.39, "neighbours_at_the_top_Å": "O 1.99, C 2.01, Si 2.26, Si 2.34", "next_site_eV": 0.63, "neighbours_there_Å": "C 1.82, Si 2.25, O 2.30, Si 2.33, N 2.62", "guest_moves_Å": 3.4, "film's_largest_move_Å": 2.0, "lesser_sites_passed": 12}, {"top_eV": 3.4, "top_is": "the highest point of a pull or a band, as no saddle converged", "neighbours_at_the_top_Å": "N 2.04, C 2.04, Si 2.30, O 2.38, Si 2.47", "next_site_eV": 1.59, "neighbours_there_Å": "N 2.07, C 2.17, O 2.18, O 2.35, Si 2.38, Si 2.41", "guest_moves_Å": 1.3, "film's_largest_move_Å": 1.2}, {"top_eV": 3.75, "top_is": "the highest point of a pull or a band, as no saddle converged", "neighbours_at_the_top_Å": "N 2.03, O 2.06, Si 2.27, N 2.44, C 2.64", "next_site_eV": 1.46, "neighbours_there_Å": "H 1.59, N 2.11, C 2.13, O 2.22, N 2.27, Si 2.28", "guest_moves_Å": 0.9, "film's_largest_move_Å": 1.5}, {"top_eV": 4.24, "neighbours_at_the_top_Å": "H 1.72, H 1.80, N 2.23, Si 2.25", "next_site_eV": 1.47, "neighbours_there_Å": "H 1.58, C 1.85, Si 2.27, N 2.28, N 2.52, Si 2.56", "guest_moves_Å": 1.7, "film's_largest_move_Å": 2.0, "lesser_sites_passed": 3}, {"top_eV": 3.97, "neighbours_at_the_top_Å": "H 2.07, C 2.16, N 2.19, Si 2.26, N 2.38", "next_site_eV": 2.31, "neighbours_there_Å": "C 2.01, N 2.15, H 2.17, Si 2.22", "guest_moves_Å": 2.3, "film's_largest_move_Å": 2.7, "lesser_sites_passed": 4}, {"top_eV": 4.36, "neighbours_at_the_top_Å": "O 2.09, H 2.12, N 2.12, Si 2.28, Si 2.31", "next_site_eV": 3.29, "neighbours_there_Å": "H 1.58, O 2.10, C 2.14, O 2.40, Si 2.42, N 2.65", "guest_moves_Å": 4.5, "film's_largest_move_Å": 2.5, "lesser_sites_passed": 3}], "film's_bonds_changed_at_the_end": {"broken": {"C–H": 1}, "made": {"Si–C": 2}}, "lasting_change_in_the_film_eV": 0.0}}, "cell 3": {"search": "10 paths that a learned potential proposed, 554 pulls (196 of them drawing together atoms of the film that had lost a bond) and 23 bands met 412 sites and 56 converged saddles, in 31,978 force calls, of which the last 6,722 gained little or nothing.", "barrier_eV": {"r²SCAN": 5.19, "r²SCAN+rVV10": 5.18, "PBEsol": 4.87, "HSE06": 5.12, "DD-PBE0": 5.13}, "r²SCAN": {"lowest_site": {"film's_bonds_changed": {"broken": {"Si–C": 2, "C–H": 1}}, "neighbours_Å": "H 1.66, C 1.69, O 2.20, Si 2.36, Si 2.53", "guest's_Bader_charge_e": 0.08, "cell's_moment_μB": 0, "highest_filled_level": {"over_the_film's_valence_edge_eV": 0.62, "share_on_the_guest": 0.67}, "lowest_empty_level": {"over_the_film's_valence_edge_eV": 3.63, "share_on_the_guest": 0.41}, "film's_strain_energy_eV": 9.77, "atoms_within_3.6_Å_of_the_guest_xyz": "H -0.57 -0.32 -1.53; C 0.41 -1.49 0.69; O -1.58 1.51 -0.25; Si 1.78 -0.49 -1.47; Si 0.22 1.41 2.09; H 0.51 -2.50 1.08; Si -2.80 0.66 -1.01; O -3.24 -0.39 0.14; O 3.20 -0.66 -0.63; O -1.22 2.27 2.18; O 1.56 -1.80 -2.47; N 2.18 0.82 -2.56; O 1.12 2.76 1.78; Si -2.26 2.56 0.98"}, "highest_top": {"distance_from_the_lowest_site_Å": 3.2, "film's_bonds_changed_since_then": {"broken": {"Si–O": 1}, "made": {"Si–C": 2, "C–H": 1}}, "neighbours_Å": "O 1.84, O 2.03, Si 2.27", "guest's_Bader_charge_e": -0.16, "cell's_moment_μB": 0.0, "guest's_Hirshfeld_moment_μB": 0.07, "highest_filled_level": {"over_the_film's_valence_edge_eV": 1.78, "share_on_the_guest": 0.6}, "lowest_empty_level": {"over_the_film's_valence_edge_eV": 3.2, "share_on_the_guest": 0.59}, "film's_strain_energy_eV": 5.33, "atoms_within_3.6_Å_of_the_guest_xyz": "O 1.20 0.53 1.30; O -2.02 -0.20 0.10; Si 0.62 1.18 -1.84; Si 0.88 -1.05 1.95; Si -1.89 -1.81 0.70; N -0.56 -2.08 1.73; H 1.11 -1.11 -2.42; O -0.68 2.25 -1.69; O -1.64 -2.61 -0.70; C 0.85 -0.33 -3.15; O 2.30 -1.84 1.64; Si -3.30 0.85 -0.14; H -0.17 -0.58 -3.43; O 1.73 2.38 -1.87"}, "hops": [{"top_eV": 3.14, "top_is": "the highest point of a pull or a band, as no saddle converged", "neighbours_at_the_top_Å": "H 1.69, C 1.96, O 2.05, Si 2.19", "next_site_eV": 0.6, "neighbours_there_Å": "H 1.57, C 1.84, Si 2.30, O 2.50", "guest_moves_Å": 2.2, "film's_largest_move_Å": 3.9, "lesser_sites_passed": 5}, {"top_eV": 5.19, "neighbours_at_the_top_Å": "O 1.84, O 2.03, Si 2.27", "next_site_eV": 2.86, "neighbours_there_Å": "C 2.05, O 2.12, Si 2.26", "guest_moves_Å": 4.8, "film's_largest_move_Å": 1.7, "lesser_sites_passed": 14}, {"top_eV": 4.88, "top_is": "the highest point of a pull or a band, as no saddle converged", "neighbours_at_the_top_Å": "H 1.62, O 2.09, H 2.33", "next_site_eV": 2.28, "neighbours_there_Å": "H 1.61, H 1.67, C 1.72, N 2.29, Si 2.48", "guest_moves_Å": 2.6, "film's_largest_move_Å": 2.3, "lesser_sites_passed": 4}, {"top_eV": 4.33, "neighbours_at_the_top_Å": "H 1.56, H 1.76, C 1.89, O 2.25, O 2.33, Si 2.58", "next_site_eV": 2.41, "neighbours_there_Å": "H 1.57, C 1.86, Si 2.23, C 2.28, Si 2.42, O 2.66", "guest_moves_Å": 2.3, "film's_largest_move_Å": 2.9, "lesser_sites_passed": 3}, {"top_eV": 4.81, "top_is": "the highest point of a pull or a band, as no saddle converged", "neighbours_at_the_top_Å": "H 1.66, C 1.94, O 2.23, Si 2.28, Si 2.36", "next_site_eV": 2.01, "neighbours_there_Å": "O 2.02, C 2.19, N 2.22, N 2.24, Si 2.25, Si 2.28, Si 2.54", "guest_moves_Å": 3.1, "film's_largest_move_Å": 4.2, "lesser_sites_passed": 11}, {"top_eV": 4.32, "top_is": "the highest point of a pull or a band, as no saddle converged", "neighbours_at_the_top_Å": "C 1.85, Si 2.17, N 2.20, Si 2.32, O 2.69", "next_site_eV": 3.98, "neighbours_there_Å": "C 1.89, O 2.10, Si 2.21, Si 2.35, N 2.40", "guest_moves_Å": 1.9, "film's_largest_move_Å": 2.3, "lesser_sites_passed": 1}], "film's_bonds_changed_at_the_end": {"broken": {"Si–C": 2}, "made": {"Si–C": 2, "C–H": 1}}, "lasting_change_in_the_film_eV": 0.15}}}, "run_times": ["further relaxations at one charge, in r²SCAN at the searches' cutoff, in our DFT code, 3 runs (123 atoms): 97 to 112 s each on one H100.", "a stretch of the search for hops, in r²SCAN at the searches' cutoff, in our DFT code, 8 runs (123 atoms): 422 to 3,560 s each on one H100.", "searches for saddles and their ends with a learned potential, and not DFT, 6 runs (123 atoms): 538 to 730 s each on one shared H100.", "saddles from proposed paths, in r²SCAN at the searches' cutoff, in our DFT code, 3 runs (123 atoms): 347 to 457 s each on one H100.", "bands that could complete a lower chain, in r²SCAN at the searches' cutoff, in our DFT code, 4 runs (123 atoms): 74 to 116 s each on one H100.", "single points in r²SCAN, with the search for lower states, in our DFT code, 10 runs (122 to 123 atoms): 45 to 1,548 s each on 8 vCPUs (AMD EPYC 9755).", "single points in r²SCAN, then r²SCAN+rVV10, then PBEsol, with the search for lower states, in our DFT code, 7 runs (123 atoms): 209 to 736 s each on 8 vCPUs (AMD EPYC 9755).", "single points in HSE06, then DD-PBE0, with the search for lower states, in our DFT code, 7 runs (123 atoms): 32 to 116 s each on one H100.", "relaxations of the film with the guest taken out, in r²SCAN at the searches' cutoff, in our DFT code, 3 runs (122 atoms): 313 to 345 s each on 4 vCPUs (AMD EPYC 9755)."]}